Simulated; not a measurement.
{"material": "AlN with Ca on 2.08% of the cation sites and O on 2.08% of the anion sites, stress-free", "series": ["AlN with 1 X on cation sites and 1 O on anion sites, in a cell of 48 formula units, stress-free: the element X changes", "Wurtzites with 1 Ca on cation sites and 1 O on anion sites, in a cell of 48 formula units, stress-free: the host changes", "AlN with n Ca on cation sites and n O on anion sites, in a cell of 48 formula units, stress-free: the number n changes"], "method": "Plane-wave PAW DFT in our DFT code, with static nuclei, in a neutral periodic cell of 48 formula units, Al47CaN47O. Structures were searched with the learned potential PET-MAD, which also proposed the steps, and relaxed on r²SCAN+rVV10's forces at the k-point (¼, ¼, ¼). Values in r²SCAN, PBEsol and LDA are each relaxed again in that functional, on its own lattice, and HSE06's are single points on the r²SCAN+rVV10 structures. Energies, gaps and charges are taken on four k-points that include Γ, after a search for lower electronic states, which also tries spin in the main method, and in the others if the gap is narrow. A gap is between the last filled and the first empty level there, a defect's included. The smooth cutoff is centred at 570 eV, or 510 eV in HSE06. The cell's size and c/a are free, and it keeps its hexagonal shape. The cations are in one fixed quasi-random arrangement. Coordinations are Hoppe's effective ones, with their weighted bond lengths. The dopants' and vacancies' sites aren't searched again in the reversed state, so it can differ in energy. Uniform reversal is a climbing elastic band on which the columns of atoms along c are held in step. The atoms are otherwise free. A barrier is its top over the starting state. That top wasn't tested for a second unstable direction, so a lower way may lie beside it. The polarisation is half the charge that a reversal moves along c, by Berry phases. Those phases, and the images' and the reversed state's energies, are at (¼, ¼, ¼). The steepest slope is the field along c at which the band's own path would run downhill throughout. Nothing is relaxed in a field, so it only estimates the intrinsic coercive field. Real films switch by nuclei and moving walls, at lower fields. The free path holds no atoms, and its barrier depends on the cell's size. It was searched with PET-MAD, on which its way between the saddles rests. The other methods have only the saddle that is highest in the main one.", "known_errors": ["The checks against measurements give mean differences, for r²SCAN+rVV10 unless another method is named. Our marks were set beforehand. A value's is in brackets, and changes between compositions or stresses have to be within 50% of their size, with 80% going the right way.", "The polarisation, against the remanent one of AlScN, AlBN, AlYN, AlGdN, GaScN and ZnMgO films: 7% off on 15 values (mark 10%); the changes are 37% off; 6 of 6 go the right way. This met our marks.", "The steepest slope of a uniform reversal's energy against its polarisation, in stress-free cells, against alloy films' coercive fields: 4.0 times as large on 9 values (mark 50%). This missed our marks. In clamped AlScN it's 6 times. Films switch by nuclei and moving walls.", "That slope's relative changes, against those of coercive fields: the changes are 39% off; 12 of 14 go the right way. This met our marks.", "Barriers have no measured values. Other dopants weren't checked, nor the effects of vacancies.", "VASP's r²SCAN+rVV10 differs by 1% on 6 barriers (of 228 meV per formula unit on average).", "In undoped crystals, on 24 barriers (of 409 meV per formula unit on average), the differences from the RPA are 3% for r²SCAN+rVV10, 4% for r²SCAN, 8% for PBEsol, 4% for LDA and 2% for HSE06.", "The free path is searched twice, the second time harder, and the lower sound one is kept. ", "Our DFT code warns that the Berry phases' mesh is coarse, but 2×2×4 k-points changed 7 polarisations by 0.2% at most.", "Another quasi-random arrangement of the dopants changed 12 uniform barriers by 4% on average, and 19 meV per formula unit at most."], "starting_state": {"r²SCAN+rVV10": {"a_A": 3.117, "c_A": 4.981, "c_over_a": 1.598, "mean_u": 0.3825, "least_and_most_buckling_of_a_column_A": [0.38, 0.62], "volume_per_cation_site_A3": 20.96, "by_element": {"Al": {"coordination": 4.0, "bond_A": 1.89, "bader_charge_e": 2.5}, "Ca": {"coordination": 4.0, "bond_A": 2.199, "bader_charge_e": 1.43}, "N": {"coordination": 4.0, "bond_A": 1.891, "bader_charge_e": -2.49}, "O": {"coordination": 3.5, "bond_A": 1.898, "bader_charge_e": -1.74}}}, "gap_eV": {"r²SCAN+rVV10": 4.45, "HSE06": 5.25}}, "uniform_reversal": {"by the layered hexagonal structure": {"motion": "Each buckled layer flattens, and buckles the other way.", "barrier_meV_per_formula_unit": {"r²SCAN+rVV10": 218.7, "r²SCAN": 227.6, "PBEsol": 186.1, "LDA": 184.8, "HSE06": 216.5}, "polarisation_uC_per_cm2": {"r²SCAN+rVV10": 132.0, "r²SCAN": 131.8, "PBEsol": 130.9, "LDA": 133.0}, "steepest_slope_as_a_field_there_and_back_MV_per_cm": {"r²SCAN+rVV10": [30.5, 30.5], "r²SCAN": [31.4, 31.4], "PBEsol": [26.5, 26.6], "LDA": [26.8, 26.8]}, "reversed_state's_energy_meV_per_formula_unit": {"r²SCAN+rVV10": 0.0, "r²SCAN": 0.0, "PBEsol": 0.0, "LDA": 0.0}, "r²SCAN+rVV10": {"anions'_mean_travel_against_the_cations_A": 1.171, "effective_charge_of_an_anion_over_that_travel_e": -2.95, "images": {"charge_switched_uC_per_cm2": [0.0, 8.4, 20.9, 39.6, 66.1, 100.0, 132.3, 164.0, 197.6, 223.5, 242.5, 255.7, 264.0], "energy_meV_per_formula_unit": [0.0, 17.7, 66.4, 134.7, 196.4, 218.9, 214.3, 218.9, 197.0, 137.9, 68.9, 17.7, 0.0], "largest_force_left_eV_per_A": 0.07}}, "top": {"r²SCAN+rVV10": {"a_A": 3.278, "c_A": 4.253, "c_over_a": 1.297, "mean_u": 0.5267, "least_and_most_buckling_of_a_column_A": [-0.12, -0.07], "volume_per_cation_site_A3": 19.79, "by_element": {"Al": {"coordination": 4.4, "bond_A": 1.929, "bader_charge_e": 2.52}, "Ca": {"coordination": 4.9, "bond_A": 2.193, "bader_charge_e": 1.41}, "N": {"coordination": 4.4, "bond_A": 1.931, "bader_charge_e": -2.52}, "O": {"coordination": 3.0, "bond_A": 1.877, "bader_charge_e": -1.73}}}, "gap_eV": {"r²SCAN+rVV10": 3.8, "HSE06": 4.53}}}}, "lowest_free_path_found": {"search": "PET-MAD relaxed 10 paths, towards 1 reversed state. The one that was kept, by its r²SCAN+rVV10 top, began as the route by the layered hexagonal structure, taken by single columns. It has 22 high summits in PET-MAD, of which r²SCAN+rVV10 refined 1.", "barrier_meV_per_formula_unit": {"r²SCAN+rVV10": 86.2, "r²SCAN": 82.8, "PBEsol": 84.0, "LDA": 87.1, "HSE06": 83.3}, "r²SCAN+rVV10": {"barrier_eV_per_cell": 4.14, "barrier_over_the_lowest_uniform_one": 0.39, "columns_at_the_top": {"under a fifth of the way": 13, "on their way": 1, "over four fifths of the way": 10}}, "top": {"r²SCAN+rVV10": {"a_A": 3.127, "c_A": 5.04, "c_over_a": 1.612, "mean_u": 0.4818, "least_and_most_buckling_of_a_column_A": [-0.65, 0.63], "volume_per_cation_site_A3": 21.35, "by_element": {"Al": {"coordination": 3.9, "bond_A": 1.885, "bader_charge_e": 2.5}, "Ca": {"coordination": 4.0, "bond_A": 2.207, "bader_charge_e": 1.44}, "N": {"coordination": 3.9, "bond_A": 1.887, "bader_charge_e": -2.5}, "O": {"coordination": 3.4, "bond_A": 1.87, "bader_charge_e": -1.75}}}, "gap_eV": {"r²SCAN+rVV10": 4.2, "HSE06": 4.96}}}, "changes": {"from": "AlN, stress-free", "the barrier to uniform reversal by the layered hexagonal structure, in meV per formula unit": {"r²SCAN+rVV10": -7.5, "r²SCAN": -7.2, "PBEsol": -8.4, "LDA": -9.3, "HSE06": -7.1, "methods_agree_on_the_sign": "yes"}, "the barrier on the lowest free path found, in meV per formula unit": {"r²SCAN+rVV10": -8.8, "r²SCAN": -8.6, "PBEsol": -8.5, "LDA": -8.9, "HSE06": -8.7, "methods_agree_on_the_sign": "yes"}, "the polarisation that reverses by the layered hexagonal structure, in μC/cm²": {"r²SCAN+rVV10": -3.0, "r²SCAN": -2.9, "PBEsol": -2.9, "LDA": -3.0, "methods_agree_on_the_sign": "yes"}}, "r²SCAN+rVV10_structure_at_the_top_by_the_layered_hexagonal_structure": {"cell_A": [[9.834, 0.0, 0.0], [0.0, 11.355, 0.0], [0.0, 0.0, 8.506]], "fractional_positions": {"Al": "0.9959 0.0019 0.9610; 0.1670 0.2516 0.9652; 0.0016 0.1665 0.2147; 0.1667 0.4187 0.2128; 0.9940 0.9997 0.4672; 0.1666 0.2560 0.4624; 0.0016 0.1680 0.7136; 0.1660 0.4182 0.7149; 0.9994 0.4996 0.9650; 0.1657 0.7449 0.9608; 0.9987 0.6670 0.2143; 0.1647 0.9151 0.1934; 0.9980 0.4995 0.4629; 0.1618 0.7437 0.4676; 0.9975 0.6653 0.7139; 0.1635 0.9146 0.7358; 0.3373 0.0022 0.9640; 0.5016 0.2519 0.9647; 0.3339 0.1700 0.2132; 0.5007 0.4183 0.2135; 0.5025 0.2548 0.4627; 0.3341 0.1713 0.7133; 0.5015 0.4177 0.7141; 0.3339 0.5004 0.9634; 0.5009 0.7490 0.9653; 0.3332 0.6672 0.2152; 0.5023 0.9151 0.2133; 0.3338 0.5001 0.4647; 0.5047 0.7465 0.4623; 0.3349 0.6664 0.7130; 0.5034 0.9147 0.7132; 0.6672 0.0007 0.9654; 0.8341 0.2493 0.9635; 0.6676 0.1674 0.2133; 0.8340 0.4153 0.2132; 0.6691 0.9999 0.4622; 0.8341 0.2491 0.4644; 0.6669 0.1669 0.7145; 0.8337 0.4158 0.7147; 0.6680 0.4995 0.9647; 0.8332 0.7505 0.9642; 0.6680 0.6655 0.2123; 0.8341 0.9167 0.2141; 0.6691 0.4994 0.4631; 0.8317 0.7502 0.4639; 0.6673 0.6654 0.7154; 0.8317 0.9168 0.7138", "Ca": "0.3253 0.9970 0.4656", "N": "0.0033 0.9988 0.2302; 0.1656 0.2525 0.2247; 0.0029 0.1659 0.4766; 0.1646 0.4209 0.4776; 0.9989 0.0011 0.7253; 0.1652 0.2523 0.7299; 0.0005 0.1661 0.9783; 0.1670 0.4187 0.9771; 0.9994 0.5006 0.2259; 0.1659 0.7520 0.2307; 0.9963 0.6645 0.4772; 0.9989 0.5001 0.7289; 0.1661 0.7474 0.7249; 0.9992 0.6663 0.9779; 0.1616 0.9134 0.9678; 0.3301 0.9987 0.2076; 0.5024 0.2519 0.2250; 0.3341 0.1877 0.4781; 0.5026 0.4204 0.4770; 0.3318 0.9996 0.7393; 0.5028 0.2520 0.7294; 0.3344 0.1705 0.9766; 0.5003 0.4188 0.9776; 0.3334 0.5008 0.2285; 0.5010 0.7476 0.2246; 0.3332 0.6684 0.4766; 0.5190 0.9064 0.4779; 0.3339 0.5003 0.7262; 0.5006 0.7475 0.7299; 0.3323 0.6666 0.9784; 0.5033 0.9150 0.9769; 0.6684 0.0010 0.2246; 0.8350 0.2491 0.2284; 0.6670 0.1668 0.4769; 0.8340 0.4152 0.4773; 0.6680 0.0012 0.7299; 0.8346 0.2494 0.7264; 0.6679 0.1675 0.9775; 0.8340 0.4152 0.9775; 0.6686 0.4995 0.2258; 0.8331 0.7505 0.2272; 0.6692 0.6636 0.4776; 0.8331 0.9164 0.4769; 0.6685 0.4995 0.7288; 0.8331 0.7507 0.7276; 0.6684 0.6660 0.9770; 0.8340 0.9168 0.9780", "O": "0.1371 0.9009 0.4890"}}, "run_times": ["one route's r²SCAN+rVV10 relaxations and elastic bands in our DFT code, with starts and steps from PET-MAD (96 atoms): 497 s on 8 vCPUs (AMD EPYC 9755).", "a search for paths with PET-MAD, and its r²SCAN+rVV10 saddles in our DFT code, 2 runs (96 atoms): 2,100 to 4,778 s each on 16 vCPUs (Intel Xeon 6975P-C).", "r²SCAN+rVV10 single points in our DFT code, with a search for lower electronic states and Bader charges (96 atoms): 344 s on 8 vCPUs (AMD EPYC 9755).", "the phases, bands and saddle relaxed again in r²SCAN, in our DFT code, with steps from PET-MAD (96 atoms): 298 s on 8 vCPUs (AMD EPYC 9755).", "r²SCAN single points in our DFT code, with a search for lower electronic states (96 atoms): 77 s on 8 vCPUs (AMD EPYC 9755).", "the phases, bands and saddle relaxed again in PBEsol, in our DFT code, with steps from PET-MAD (96 atoms): 388 s on 8 vCPUs (Intel Xeon 6975P-C).", "PBEsol single points in our DFT code, with a search for lower electronic states (96 atoms): 74 s on 8 vCPUs (AMD EPYC 9755).", "the phases, bands and saddle relaxed again in LDA, in our DFT code, with steps from PET-MAD (96 atoms): 405 s on 8 vCPUs (Intel Xeon 6975P-C).", "LDA single points in our DFT code, with a search for lower electronic states (96 atoms): 60 s on 8 vCPUs (AMD EPYC 9755).", "HSE06 single points in our DFT code, with a search for lower electronic states (96 atoms): 30 s on one H100.", "r²SCAN+rVV10 single points in our DFT code, with a search for lower electronic states and Berry phases (96 atoms): 120 s on 8 vCPUs (AMD EPYC 9755).", "r²SCAN single points in our DFT code, with a search for lower electronic states and Berry phases (96 atoms): 112 s on 8 vCPUs (AMD EPYC 9755).", "PBEsol single points in our DFT code, with a search for lower electronic states and Berry phases (96 atoms): 80 s on 8 vCPUs (AMD EPYC 9755).", "LDA single points in our DFT code, with a search for lower electronic states and Berry phases (96 atoms): 96 s on 8 vCPUs (Intel Xeon 6975P-C)."]}